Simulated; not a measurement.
{"formula": "Ca3La3Ge4", "space_group": "Amm2", "property": "relaxed structure and formation energy", "method": {"name": "r²SCAN", "program": "dft", "known_error": "On alloys and other crystals with few anions or none in our tests, it missed measured formation enthalpies by 0.05 eV per atom and volumes by 1.5% on average. Its competing phases and elements may have used any of our builds. Put on one zero, their energies agreed within 0.13 meV per atom in nine of ten, but about one magnetic run in fifty ended in another state."}, "notes": ["A learned potential took the relaxation's first steps, and DFT finished it. No distortion of lower symmetry was looked for, except any that an order of spins or orbitals brings, so the crystal may be unstable against one.", "The hull is built from a list of measured and predicted phases of these elements, in the same method. Most of those were relaxed by a learned potential and then loosely by DFT, which in a few left the potential's cell as it was.", "The states at the Fermi level are averaged over about 0.1 eV.", "A label such as Ca1 counts that element's sites, in the structure's order.", "The formation energy is relative to fcc Ca, double hcp La and diamond Ge.", "Our list of phases has no other structure of this formula, so none was compared."], "values": {"formation_energy_eV_per_atom": -0.838, "energy_above_hull_meV_per_atom": 34, "cohesive_energy_eV_per_atom": 4.19, "band_gap_eV": 0.0, "states_at_fermi_level_per_eV_per_atom": 0.39, "unenhanced_sommerfeld_coefficient_mJ_per_K2_per_mol_of_atoms": 0.91, "density_g_per_cm3": 4.93, "volume_Å3_per_atom": 27.89, "magnetic_order": "none", "dimensions_of_bonding": 3, "is_polar": true, "nearest_neighbours_Å": {"Ge–Ge": 2.56, "Ca–Ge": 3.12, "La–Ge": 3.23}, "neighbours": {"Ca1": "6 Ge at 3.26 Å, 4 Ca at 3.65 Å and 1 La at 3.84 Å", "Ca2": "4 Ge (2 at 3.12, 1 at 3.15 and 1 at 3.16 Å), 2 Ca at 3.65 Å and 6 La (2 at 3.67, 2 at 3.68 and 2 at 3.71 Å)", "La1": "6 Ge (4 at 3.23 and 2 at 3.27 Å) and 5 Ca (4 at 3.71 and 1 at 3.84 Å)", "La2": "6 Ge (2 at 3.23, 2 at 3.25 and 2 at 3.26 Å), 4 Ca (2 at 3.67 and 2 at 3.68 Å) and 1 La at 3.89 Å", "Ge1 and Ge3": "1 Ge at 2.56 to 2.57 Å, 4 Ca at 3.12 to 3.26 Å and 4 La at 3.23 to 3.25 Å", "Ge2": "1 Ge at 2.56 Å, 2 Ca at 3.16 Å and 6 La (4 at 3.26 and 2 at 3.27 Å)"}, "lowest_mixture_of_other_formulas": [{"formula": "La4Ge3", "space_group": "I-43d", "share_of_atoms": 0.438, "formation_energy_eV_per_atom": -0.974, "structure_is_by_analogy": true}, {"formula": "Ca2Ge", "space_group": "Pnma", "share_of_atoms": 0.338, "formation_energy_eV_per_atom": -0.723, "structure_is_from": "the Materials Project"}, {"formula": "Ca3La2Ge4", "space_group": "P2_1/c", "share_of_atoms": 0.225, "formation_energy_eV_per_atom": -0.897, "structure_is_from": "Alexandria"}], "energy_above_that_mixture_meV_per_atom": 34}, "structure": {"cell": {"a": 4.557, "b": 11.047, "c": 11.081}, "sites": [["Ca", "2a", 0, 0, 0], ["Ca", "4e", 0.5, 0.2471, 0.0748], ["La", "2a", 0, 0, 0.6534], ["La", "4d", 0, 0.176, 0.3252], ["Ge", "2b", 0.5, 0, 0.2105], ["Ge", "2b", 0.5, 0, 0.442], ["Ge", "4e", 0.5, 0.1165, 0.8249]], "relaxed_in": "r²SCAN", "before_relaxation": {"source": "a calculated one from the Alexandria database", "space_group": "Amm2", "cell": {"a": 4.548, "b": 11.079, "c": 11.116}, "sites": [["Ca", "2a", 0, 0, 0], ["Ca", "4e", 0.5, 0.2468, 0.0751], ["La", "2a", 0, 0, 0.6531], ["La", "4d", 0, 0.1757, 0.3259], ["Ge", "2b", 0.5, 0, 0.2107], ["Ge", "2b", 0.5, 0, 0.4439], ["Ge", "4e", 0.5, 0.1178, 0.8246]]}}, "notes_on_the_results": {"notes": ["The relaxed crystal is itself among the listed phases, one from Alexandria.", "No lower state came from starting with parallel spins. The first, coarse run had moments, which died in the relaxation."]}, "run_times": {"relaxation_and_ground_state": ["The learned potential PET-MAD, first guess at the structure, which DFT may not use (10 atoms): 16 s on 4 vCPUs (AMD EPYC).", "r²SCAN single point, 5 runs (10 atoms): from 19 s (128 k-points, light settings) to 61 s (128 k-points, spin-polarised, light settings) on 4 vCPUs, summing to 3.4 min.", "r²SCAN relaxation, 2 runs (10 atoms, 128 k-points, spin-polarised, 5 steps): 35 to 42 s each on 16 vCPUs (AMD EPYC).", "r²SCAN single point with band energies (10 atoms, 168 k-points, bands at 138 k-points): 24 s on 16 vCPUs (AMD EPYC).", "Together these used 42 vCPU-minutes."]}}